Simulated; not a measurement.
{"material": "amorphous La₆₆Al₂₁Ti₁₃ oxide", "family": "amorphous high-κ oxides", "design": {"base": "La", "second": "Ti", "second_percent": 13, "third": "Al", "third_percent": 21, "fourth": null, "fourth_percent": 0, "nitrogen": 0}, "nominal_atomic_percent": {"Al": 8.19, "La": 25.73, "O": 61.01, "Ti": 5.07}, "method": "One cell of this glass, which learned potentials quenched from the melt and DFT then relaxed. One cell's values scatter about the glass's. Springs kept the hot anions from pairing. So fast a quench leaves more disorder than a real glass has, and the composition may really crystallise or unmix. VASP then calculated the cells in r²SCAN+rVV10 at one k-point, without spin. A cell counts as relaxed if no force is over 0.15 eV/Å. A learned potential proposes how the ions follow a strain or a field, and directions in which it slides are pinned. That can leave one cell's modulus a fifth too high. The moduli are Voigt's averages, an upper bound. Neighbours are counted within 1.32 times the cation's usual distance to its three nearest anions, and their means are over the cations. The mean bond length averages each kind of bond's median. The formation energy is from the elements' crystals and molecules, whose runs had their own cutoff and k-meshes, with no correction. The electrons' responses are plain r²SCAN's. The spectrum is of independent electrons on a finer mesh, with the empty bands raised by HSE06's shift. Tauc's line is fitted where α is 30,000 to 200,000 per cm, and no gap is given where it ends well below the cells' lowest transitions. The index is at 633 nm, from ε∞ in a finite field, with that spectrum's dispersion.", "check_against_measurements": {"summary": "Against measurements on dense films and bulk glasses of oxides and oxynitrides, this method's mean error, and its root-mean-square error in a change, were: density 1% low and 5% (45 cases); Young's modulus 18% low and 21% (29 cases); index 1% high and 3% (34 cases); dielectric constant κ 3% low and 37% (76 cases); Tauc gap 13% low and 23% (31 cases, and 1 with no value). Over amorphous materials of all sorts, they were 1% high and 2% for 50 bond lengths, and 1% high and 13% for 53 coordination numbers. No formation energy or thermal conductivity was compared.", "properties": {"density": {"bar": "met", "least_change_taken_as_resolved": "12%"}, "Young's modulus": {"bar": "missed, with an error in a change of 21% (23% among films), against a bar of 11% and 64% for predicting no change", "least_change_taken_as_resolved": "26%"}, "refractive index": {"bar": "missed, with an error in a change of 4.1% among films, against a bar of 3.5% and 19% for predicting no change", "least_change_taken_as_resolved": "7%"}, "dielectric constant κ": {"bar": "missed, with an error in a change of 37% (45% among films), against a bar of 15% and 90% for predicting no change", "least_change_taken_as_resolved": "57%"}, "Tauc gap": {"bar": "missed, with an error in a change of 23%, against a bar of 9% and 39% for predicting no change", "least_change_taken_as_resolved": "26%"}, "mean bond length": {"bar": "missed, with an error in a change of 2.7% among films, against a bar of 2% and 22% for predicting no change", "least_change_taken_as_resolved": "4%"}, "mean coordination number": {"bar": "missed, with an error in a change of 13% (15% among films), against a bar of 10% and 69% for predicting no change", "least_change_taken_as_resolved": "17%"}}}, "known_limit": "In the comparison with measurements, five of nine films with much La or Zr had a calculated κ of 1.6 to 1.8 times the measured one, though two of LaLuO₃ had a third too little. So a rise in κ that comes from adding either may not be real.", "atoms_in_the_cell": {"Al": 9, "La": 25, "O": 61, "Ti": 5}, "density_g_per_cm3": 5.642, "youngs_modulus_gpa": 99.19, "mean_coordination": 6.282, "mean_bond_length_angstrom": 2.322, "formation_energy_ev_per_atom": -3.597, "static_dielectric_constant": 22.296, "refractive_index": 2.049, "tauc_gap_ev": 4.564, "bulk_modulus_gpa": 95.128, "shear_modulus_gpa": 37.396, "electronic_dielectric_constant": 4.066, "hse06_gap_between_levels_at_gamma_ev": 4.139, "failures": [], "structure_from_the_learned_potential": {"cubic_cell_side_angstrom": 11.335, "positions_angstrom": {"Al": [[8.38, 3.365, 1.334], [1.112, 4.179, 10.838], [8.04, 8.289, 6.071], [10.974, 8.773, 5.146], [6.082, 9.483, 7.972], [5.399, 0.023, 1.645], [7.132, 1.503, 3.335], [7.272, 6.212, 1.312], [0.756, 1.53, 9.405]], "La": [[10.683, 6.614, 8.399], [2.331, 8.755, 7.195], [1.63, 1.014, 5.964], [1.223, 5.769, 5.107], [4.414, 8.839, 0.601], [4.033, 3.173, 4.401], [10.257, 0.424, 3.689], [1.895, 9.337, 3.063], [8.201, 4.904, 4.048], [7.542, 9.141, 2.786], [4.627, 7.166, 4.845], [2.086, 1.458, 1.725], [3.527, 0.23, 9.399], [2.865, 5.64, 1.678], [10.55, 7.0, 1.46], [7.867, 8.578, 10.494], [10.323, 3.339, 6.592], [4.827, 10.789, 5.236], [7.419, 0.782, 10.759], [11.107, 10.322, 11.151], [2.689, 4.127, 7.783], [9.398, 10.968, 7.616], [6.312, 2.218, 7.344], [5.029, 3.365, 0.073], [4.596, 6.789, 8.89]], "O": [[4.304, 2.783, 6.737], [5.215, 10.246, 2.967], [4.887, 8.465, 7.191], [9.114, 4.657, 8.978], [1.819, 6.921, 8.759], [0.638, 5.865, 10.995], [3.142, 0.901, 4.149], [8.778, 1.901, 8.747], [8.841, 10.566, 9.91], [6.381, 7.703, 1.123], [3.729, 3.336, 1.941], [3.596, 7.698, 2.463], [0.419, 4.951, 7.298], [6.701, 8.507, 4.959], [9.319, 2.08, 0.306], [7.79, 9.058, 7.659], [9.337, 9.304, 5.412], [9.736, 4.49, 1.724], [6.572, 10.39, 0.671], [7.997, 11.327, 3.444], [1.553, 0.864, 10.794], [1.175, 8.403, 0.871], [3.922, 0.036, 0.715], [3.178, 8.978, 5.008], [11.324, 3.122, 9.8], [9.354, 9.017, 1.038], [11.22, 0.149, 8.809], [6.097, 1.754, 4.723], [8.312, 6.769, 2.692], [11.059, 8.301, 9.92], [3.342, 5.37, 3.956], [7.204, 6.673, 8.705], [5.788, 5.55, 10.807], [6.093, 11.171, 7.476], [0.234, 7.787, 6.471], [6.243, 1.569, 1.744], [8.61, 6.609, 6.357], [10.448, 4.441, 4.509], [3.142, 10.955, 7.108], [2.488, 9.339, 9.795], [5.637, 9.052, 9.651], [3.361, 7.018, 10.956], [5.421, 1.659, 9.79], [2.807, 4.028, 10.339], [0.556, 10.288, 5.008], [3.305, 6.264, 6.687], [8.076, 3.844, 6.38], [10.351, 1.153, 5.99], [6.194, 5.49, 5.674], [0.072, 7.914, 3.684], [7.631, 3.52, 10.853], [8.383, 6.269, 11.219], [0.808, 5.458, 2.757], [1.961, 1.899, 8.228], [8.436, 2.637, 3.016], [0.49, 11.032, 2.036], [6.984, 4.542, 1.841], [0.944, 3.462, 1.097], [6.242, 4.437, 8.385], [1.848, 3.397, 5.621], [0.334, 2.238, 3.339]], "Ti": [[11.207, 3.878, 2.655], [9.381, 3.062, 9.947], [1.647, 7.734, 10.396], [7.296, 5.386, 7.055], [7.364, 5.276, 9.92]]}}, "structure_relaxed_by_dft": {"cubic_cell_side_angstrom": 11.321, "positions_angstrom": {"Al": [[8.357, 3.358, 1.333], [1.112, 4.16, 10.819], [8.048, 8.271, 6.046], [10.965, 8.767, 5.133], [6.119, 9.467, 7.958], [5.394, 0.026, 1.655], [7.13, 1.513, 3.337], [7.257, 6.198, 1.305], [0.732, 1.522, 9.395]], "La": [[10.648, 6.616, 8.379], [2.336, 8.743, 7.189], [1.637, 1.027, 5.947], [1.21, 5.767, 5.091], [4.424, 8.828, 0.597], [4.04, 3.182, 4.394], [10.246, 0.407, 3.689], [1.91, 9.336, 3.06], [8.192, 4.901, 4.047], [7.541, 9.129, 2.789], [4.629, 7.152, 4.824], [2.072, 1.472, 1.728], [3.495, 0.222, 9.398], [2.841, 5.631, 1.66], [10.541, 6.988, 1.446], [7.876, 8.567, 10.499], [10.302, 3.334, 6.615], [4.836, 10.788, 5.241], [7.397, 0.778, 10.743], [11.109, 10.288, 11.142], [2.684, 4.115, 7.771], [9.358, 10.972, 7.607], [6.295, 2.227, 7.332], [5.025, 3.367, 0.062], [4.612, 6.768, 8.877]], "O": [[4.264, 2.726, 6.736], [5.207, 10.235, 2.978], [4.904, 8.46, 7.188], [9.095, 4.654, 8.98], [1.779, 6.93, 8.74], [0.67, 5.851, 10.999], [3.136, 0.888, 4.129], [8.757, 1.904, 8.713], [8.827, 10.561, 9.903], [6.392, 7.705, 1.116], [3.73, 3.337, 1.932], [3.607, 7.684, 2.463], [0.423, 4.939, 7.3], [6.688, 8.496, 4.962], [9.292, 2.068, 0.3], [7.826, 9.019, 7.649], [9.318, 9.29, 5.347], [9.721, 4.48, 1.701], [6.563, 10.38, 0.684], [7.986, 0.0, 3.444], [1.55, 0.878, 10.781], [1.192, 8.379, 0.883], [3.91, 0.03, 0.728], [3.182, 8.963, 5.013], [11.299, 3.114, 9.793], [9.356, 9.039, 1.082], [11.198, 0.134, 8.795], [6.101, 1.777, 4.73], [8.298, 6.759, 2.691], [10.969, 8.232, 9.967], [3.334, 5.361, 3.949], [7.199, 6.68, 8.696], [5.801, 5.557, 10.823], [6.199, 11.15, 7.432], [0.215, 7.8, 6.479], [6.238, 1.573, 1.749], [8.592, 6.59, 6.335], [10.437, 4.438, 4.503], [3.164, 10.95, 7.115], [2.439, 9.338, 9.798], [5.644, 9.077, 9.637], [3.36, 7.01, 10.92], [5.4, 1.652, 9.76], [2.812, 4.004, 10.312], [0.564, 10.276, 5.015], [3.312, 6.266, 6.688], [8.053, 3.824, 6.392], [10.341, 1.151, 5.989], [6.191, 5.449, 5.601], [0.108, 7.898, 3.685], [7.616, 3.516, 10.839], [8.384, 6.263, 11.21], [0.795, 5.454, 2.751], [1.909, 1.908, 8.196], [8.438, 2.638, 3.016], [0.491, 11.014, 2.035], [6.967, 4.534, 1.851], [0.951, 3.47, 1.099], [6.183, 4.473, 8.361], [1.854, 3.417, 5.589], [0.331, 2.223, 3.329]], "Ti": [[11.178, 3.872, 2.661], [9.356, 3.057, 9.938], [1.642, 7.704, 10.392], [7.262, 5.372, 7.025], [7.367, 5.285, 9.904]]}}, "run_times": ["melt and quench on the learned potential PET-MAD-S 1.6 (with VASP's single points, to correct its pressure), 6 runs (100 atoms): 4,519 to 8,918 s each on 4 vCPUs (AMD EPYC, Intel Xeon).", "r²SCAN+rVV10 relaxation in VASP, 6 runs (100 atoms): 498 to 3,023 s each on 16 vCPUs (AMD EPYC, Intel Xeon).", "r²SCAN response to a field in VASP, 4 runs (100 atoms): 2,038 to 3,104 s each on 16 vCPUs (AMD EPYC, Intel Xeon).", "r²SCAN+rVV10 force constants in VASP, 4 runs (100 atoms): 1,091 to 1,825 s each on 16 vCPUs (AMD EPYC, Intel Xeon).", "r²SCAN+rVV10 elastic constants in VASP, 6 runs (100 atoms): 1,856 to 4,074 s each on 16 vCPUs (AMD EPYC, Intel Xeon).", "HSE06 levels in VASP, 4 runs (100 atoms): 391 to 530 s each on 16 vCPUs (AMD EPYC, Intel Xeon).", "r²SCAN optical spectrum in VASP, 4 runs (100 atoms): 989 to 2,034 s each on 16 vCPUs (AMD EPYC, Intel Xeon).", "r²SCAN response to a field in VASP (again, by damped steps, as the Born charges had missed their sum rule) (100 atoms): 2,863 s on 16 vCPUs (Intel Xeon)."]}